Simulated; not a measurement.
{"film": "amorphous In–Ga–Zn oxide (In:Ga:Zn = 1:2:1)", "defect": "one added H", "series": "Added H atoms in amorphous In–Ga–Zn oxide (In:Ga:Zn = 1:2:1), from site to site", "method": "Plane-wave PAW DFT in our DFT code, at the one k-point (¼, ¼, ¼) and at the film's own fixed lattice. r²SCAN found the structures, with the middle of a smooth cutoff at 330 eV in the searches and then at 540 eV. HSE06, DD-PBE0 and HISS are single points at those structures, at 510 eV. DD-PBE0 has 1/ε∞ = 0.287 of exact exchange, by the film's calculated ε∞, and HISS is a double range-separated hybrid. An even number of electrons was relaxed without spin, and then tested for a lower magnetic state in r²SCAN, but in the hybrids only at saddles with a narrow gap. \"HSE06, relaxed\" is no single point, but has each structure converged again in HSE06. At each charge DFT relaxed starting structures about the site, and for a full shell that stayed there a learned potential proposed more. The lowest form at the site was taken, which needn't be the lowest in the cell. Where hops were searched, it then settled, step by step, into any lower minimum that it reaches with its electrons kept, either over less than 0.2 eV or, if that minimum is no hop away, by a way no higher than its lowest hop. Values are for the settled form unless they say otherwise. H was searched throughout one sphere, of radius 3.5 Å about an O, so its forms lie at different places. At +1 it's a hydroxyl. At −1 it was searched as H⁻ on metal, and separately as a hydroxyl beside two electrons that metals trap within 4.2 Å of the H, and a level takes the lower of those in each method unless it says otherwise. That second search mostly began by drawing two metals together as the O between them made way. It had no learned potential, hops or settling, so how fast its form arises is unknown, and charge 0 wasn't started from it. A hop moves an O or H by over 1.5 Å to another site, or changes what an H is bonded to. It keeps any trapped electrons at every minimum and saddle on its way, and in r²SCAN has a barrier back of at least 0.15 eV. Its barrier is r²SCAN's highest saddle over the start, with no zero-point energy or correction for images. Where it has several, those within 0.1 eV of that one were tested too, and some lower ones, as where its prefactor is large. Its rate adds the waiting time over any of them that lengthens the wait by a quarter or more in some method. An untested one may still be the slowest. A rate is along that one way, and counts no time in any minimum but the start. A hop's end may fall further. A single hop may be undone, so these aren't the activation energies of diffusion. Climbing-image nudged elastic bands (NEBs) ran towards the likeliest neighbouring minima. A saddle was sought at each hump, and any that converged was relaxed down both sides, until saddles, or NEBs with no hump, joined the two ends, or a few rounds had run. The lowest hops found are given, with each sort of end in turn. Rates are from harmonic transition-state theory with quantum modes and no thermal expansion, times Skodje and Truhlar's tunnelling factor for a parabolic barrier. A prefactor is one saddle's rate divided by exp(−barrier/kT), so it includes the zero-point energy, which the barrier leaves out. Every method's rate has r²SCAN's prefactor, in which any other mode within 15 cm⁻¹ of zero counts as 15. The modes are the whole cell's, at the lower cutoff. Structures and charges are r²SCAN's. In, Ga and Zn count as bonded to O within 2.65, 2.35 and 2.5 Å, and to H within 2.45, 2.2 and 2.25. A bond to O is broken or made if it passes that by 0.15 Å on both sides. Coordinates are in Å from the O, the vacant site, the H or the middle of two H.", "film's_making": "The film is modelled by 8 cubic, periodic and stoichiometric cells of 171 atoms, with no surface and no hydrogen of their own. A learned potential cooled each from a melt, at 10 K/ps from 1,900 to 700 K, at no pressure. r²SCAN relaxed the cells to zero pressure, though a cube keeps a shear stress of about 1 GPa, and aged them: it put a vacancy (neutral, and +2) or a proton at each O, or a hydride beside each metal atom, relaxed, undid that and relaxed again, and kept any form that was over 0.04 eV lower with no O–O or metal–metal bond. A wider search can still find lower ones. A sputtered or ALD film isn't made so, and its structure may differ.", "known_errors": "At 34 sites r²SCAN's search was repeated with twice the effort and another seed. Of their 50 lowest barriers, 37 stayed within 0.05 eV. The rest moved by a median of 24%, and three several-fold, mostly as the defect began in another form. At the full cutoff and with opposite finite differences, 12 hops' r²SCAN prefactors moved by 0.08 of a decade (root mean square; 20%), but the harmonic approximation itself wasn't tested. Converged again in cells eight times as large, in r²SCAN at the lower cutoff, 61 barriers moved by 0.10 eV (root mean square; 12% of their mean), and most where the defect rearranges the film widely. Nine more had saddles whose filled level lay over r²SCAN's conduction edge or within 0.3 eV of it, and at least four of those ionised. Even with their electrons kept at the defect, the nine fell by 25% on average (17% in HSE06 at those structures), and two by over 75%. At the same structures, 31 r²SCAN barriers differed in VASP by 0.05 eV (root mean square; 6%). Against the RPA at the same structures, 36 barriers of defects with H were on average 12% lower in r²SCAN, and 7 to 8% in HSE06 and DD-PBE0, while HISS's scattered by 12%. For 24 of bare vacancies, the root mean square difference was 5% in HSE06 and DD-PBE0, 10% in r²SCAN and 14% in HISS. ", "lab_check": "We found no measurement of single hops in a film, or of H⁻'s, so only H⁺'s long-range diffusion was tested. For H⁺ in crystalline In₂O₃, HSE06's diffusivity at 450 °C was 6 times the measured one, within our bar of 30 times, but its activation energy was 44% (0.21 eV) too high, which misses our bar of 25%. In amorphous InGaZnO₄, HSE06's diffusivity (a geometric mean of eight cells) was off from four measured ones by a factor of 12 (from the logarithms' root mean square), within the bar of 30, being about 12 times too low at 100 °C and 19 times too high at 400. Its activation energy was 54% (0.44 eV) over the slope through those four, which misses the bar of 25%, and the other methods' were 46 to 68% over. The search was widened after the first comparison, in which HSE06 had a factor of 14 and 61%. The four are from one study, by way of a later paper's figure, of films rich in H whose ratio we took to be 1:1:1, and don't lie on one line: deuterium's slope up to 200 °C is 0.89 eV, and H's from 300 °C is 1.29. In crystalline ZnO, where we set no bar as measured slopes disagree, HSE06's diffusivity at 300 °C was about 85 times two measured ones, which traps may lower. Models of films' anneals and transistors' drift that were built on like calculations have missed their tests against measurements.", "cell": {"atoms": "In18 Ga36 Zn18 O99", "side_Å": 12.81, "film's_density_g/cm³": 5.66}, "site": "cell 7, site 159, an O that was chosen at random, apart from its cell's others", "charges": [{"charge": "+1", "start": {"hydrogen_is": "a hydroxyl", "hydrogen": [{"nearest_O_Å": 1.001, "next_O_Å": 1.65, "between_those_O_Å": 2.62, "nearest_O's_metals": "Ga at 1.89 Å (5 O), Ga at 2.05 Å (5 O)", "Bader_charge_e": 0.62}]}, "search": "19 relaxations at neighbouring places, 29 NEBs and 26 saddles", "hops": [{"hop": "the proton moves to another O", "saddles_on_the_way": 2, "H_moves_Å": [2.53], "film's_change": {"furthest_move": "O by 0.86 Å", "move_over_0.5_Å": "1 O and 1 Zn", "bonds_broken": "1 In–O, 1 Ga–O and 1 Zn–O", "bonds_made": "2 Zn–O"}, "saddle": {"its_unstable_mode_moves_most": "H", "hydrogen": [{"nearest_O_Å": 1.156, "next_O_Å": 1.36, "between_those_O_Å": 2.51, "nearest_O's_metals": "Ga at 1.92 Å (4 O), Ga at 1.96 Å (4 O), Zn at 2.14 Å (6 O)", "Bader_charge_e": 0.62}], "atoms_within_3.5_Å_of_the_moving_H_xyz": "H 0.00 0.00 0.00; O -0.74 -0.77 0.46; O 0.73 1.08 -0.41; Ga -0.76 1.96 -1.08; Ga -0.40 -0.50 2.33; O -0.50 -0.93 -2.19; Zn -0.10 -2.49 -0.65; Ga -2.58 -0.31 -0.01; O 1.25 0.31 2.34; O -2.26 1.49 -0.12; Zn 1.50 2.01 1.42; O 1.73 -2.32 1.02; Ga 2.42 1.81 -1.45; Ga 0.13 0.37 -3.37; Ga 2.48 -1.01 2.09", "imaginary_wavenumber_cm⁻¹": 678}, "end": {"hydrogen_is": "a hydroxyl", "hydrogen": [{"nearest_O_Å": 0.971, "next_O_Å": 2.12, "between_those_O_Å": 2.77, "nearest_O's_metals": "Ga at 1.91 Å (4 O), Ga at 2.13 Å (5 O), Zn at 2.34 Å (5 O)", "Bader_charge_e": 0.6}]}, "end_over_the_start_eV": {"r²SCAN": 0.35, "HSE06": 0.34, "DD-PBE0": 0.33, "HISS": 0.28, "HSE06, relaxed": 0.34}, "barrier_eV": {"r²SCAN": 1.16, "HSE06": 1.2, "DD-PBE0": 1.22, "HISS": 1.26, "HSE06, relaxed": 1.2}, "barrier's_range_across_methods": {"eV": 0.1, "percent_of_their_mean": 9}, "zero-point_change_eV": -0.14, "other_saddles_that_slow_it": [{"over_r²SCAN's_highest_eV": {"r²SCAN": -0.04, "HSE06": -0.04, "DD-PBE0": -0.05, "HISS": -0.08}, "imaginary_wavenumber_cm⁻¹": 707, "zero-point_change_eV": -0.12, "prefactor_THz": {"100 °C": 330.0, "250 °C": 130.0, "400 °C": 84.0}}], "rates": {"100 °C": {"prefactor_THz": 1500.0, "log10_of_the_rate_per_second": {"r²SCAN": -0.8, "HSE06": -1.4, "DD-PBE0": -1.6, "HISS": -2.0, "HSE06, relaxed": -1.4}, "range_in_decades": 1.2, "H's_rate_over_D's": 2.9}, "250 °C": {"prefactor_THz": 600.0, "log10_of_the_rate_per_second": {"r²SCAN": 3.2, "HSE06": 2.8, "DD-PBE0": 2.7, "HISS": 2.4, "HSE06, relaxed": 2.7}, "range_in_decades": 0.8, "H's_rate_over_D's": 2.2}, "400 °C": {"prefactor_THz": 380.0, "log10_of_the_rate_per_second": {"r²SCAN": 5.4, "HSE06": 5.1, "DD-PBE0": 5.0, "HISS": 4.8, "HSE06, relaxed": 5.1}, "range_in_decades": 0.6, "H's_rate_over_D's": 1.9}}, "notes": ["Its rates, and H's over D's (in r²SCAN), count the other saddle given too, while the barrier and the prefactor beside them are those of r²SCAN's highest alone. A height over it is from single points at both saddles, as the search left them, with spin tested only at a narrow gap. Relaxed HSE06 takes HSE06's."]}, {"hop": "the proton moves to another O", "saddles_on_the_way": 1, "H_moves_Å": [1.92], "film's_change": {"furthest_move": "Ga by 0.68 Å", "move_over_0.5_Å": "2 Ga and 2 Zn", "bonds_broken": "1 Ga–O and 2 Zn–O", "bonds_made": "1 Ga–O and 2 Zn–O"}, "saddle": {"its_unstable_mode_moves_most": "H", "hydrogen": [{"nearest_O_Å": 1.148, "next_O_Å": 1.31, "between_those_O_Å": 2.4, "nearest_O's_metals": "Ga at 1.90 Å (4 O), Zn at 1.92 Å (5 O), Ga at 2.28 Å (6 O), Zn at 2.46 Å (5 O)", "Bader_charge_e": 0.61}], "atoms_within_3.5_Å_of_the_moving_H_xyz": "H 0.00 0.00 0.00; O -0.46 -0.78 -0.70; O -0.03 0.92 0.93; Ga -1.84 0.33 0.73; O 2.29 -0.22 -0.11; Zn 1.57 -0.01 -1.86; Ga -0.46 -2.38 0.33; Ga 0.66 2.41 -0.01; O -1.30 -1.42 1.70; O -2.26 1.32 -0.84; Zn -1.76 -0.52 -2.09; O 0.75 2.00 -1.88; Zn 0.39 -0.52 2.93; O 1.16 -3.05 -0.18; Ga 2.59 -1.99 0.44; O 1.84 -1.80 2.27", "imaginary_wavenumber_cm⁻¹": 663}, "end": {"hydrogen_is": "a hydroxyl", "hydrogen": [{"nearest_O_Å": 0.975, "next_O_Å": 2.04, "between_those_O_Å": 3.0, "nearest_O's_metals": "Zn at 1.92 Å (5 O), Ga at 2.00 Å (5 O), Ga at 2.19 Å (5 O)", "Bader_charge_e": 0.59}]}, "end_over_the_start_eV": {"r²SCAN": 0.88, "HSE06": 0.96, "DD-PBE0": 0.98, "HISS": 1.08, "HSE06, relaxed": 0.89}, "barrier_eV": {"r²SCAN": 1.27, "HSE06": 1.33, "DD-PBE0": 1.36, "HISS": 1.46, "HSE06, relaxed": 1.34}, "barrier's_range_across_methods": {"eV": 0.19, "percent_of_their_mean": 14}, "zero-point_change_eV": -0.14, "rates": {"100 °C": {"prefactor_THz": 4000.0, "log10_of_the_rate_per_second": {"r²SCAN": -1.6, "HSE06": -2.4, "DD-PBE0": -2.8, "HISS": -4.2, "HSE06, relaxed": -2.5}, "range_in_decades": 2.6, "H's_rate_over_D's": 3.2}, "250 °C": {"prefactor_THz": 1400.0, "log10_of_the_rate_per_second": {"r²SCAN": 2.9, "HSE06": 2.3, "DD-PBE0": 2.0, "HISS": 1.0, "HSE06, relaxed": 2.3}, "range_in_decades": 1.9, "H's_rate_over_D's": 2.3}, "400 °C": {"prefactor_THz": 800.0, "log10_of_the_rate_per_second": {"r²SCAN": 5.4, "HSE06": 4.9, "DD-PBE0": 4.7, "HISS": 3.9, "HSE06, relaxed": 4.9}, "range_in_decades": 1.4, "H's_rate_over_D's": 1.9}}}, {"hop": "the proton moves to another O", "saddles_on_the_way": 1, "H_moves_Å": [3.67], "film's_change": {"furthest_move": "O by 0.58 Å", "move_over_0.5_Å": "1 O and 1 Zn", "bonds_broken": "1 Zn–O", "bonds_made": "1 Ga–O and 1 Zn–O"}, "saddle": {"its_unstable_mode_moves_most": "H", "hydrogen": [{"nearest_O_Å": 1.126, "next_O_Å": 1.34, "between_those_O_Å": 2.3, "nearest_O's_metals": "Ga at 1.94 Å (4 O), Ga at 2.01 Å (5 O), In at 2.23 Å (6 O)", "Bader_charge_e": 0.6}], "atoms_within_3.5_Å_of_the_moving_H_xyz": "H 0.00 0.00 0.00; O 0.30 1.08 -0.15; O 0.62 -1.19 0.14; Ga 1.64 -0.08 -1.10; Ga 0.80 1.01 1.72; Ga -0.74 -2.35 -0.25; O -1.51 -1.42 -1.74; O -0.79 0.55 2.55; O -2.03 -1.75 1.03; In -0.04 2.51 -1.83; Ga -1.34 -1.24 2.64; O 3.29 0.01 -0.41; O 1.50 -0.89 -2.82; O 1.89 1.56 -2.33; O 2.50 0.55 2.26; Zn -0.45 -0.67 -3.37", "imaginary_wavenumber_cm⁻¹": 879}, "end": {"hydrogen_is": "a hydroxyl", "hydrogen": [{"nearest_O_Å": 0.977, "next_O_Å": 2.08, "between_those_O_Å": 2.91, "nearest_O's_metals": "Ga at 2.00 Å (5 O), Ga at 2.13 Å (5 O), In at 2.19 Å (6 O)", "Bader_charge_e": 0.6}]}, "end_over_the_start_eV": {"r²SCAN": 0.81, "HSE06": 0.84, "DD-PBE0": 0.86, "HISS": 0.91, "HSE06, relaxed": 0.85}, "barrier_eV": {"r²SCAN": 1.32, "HSE06": 1.34, "DD-PBE0": 1.35, "HISS": 1.4, "HSE06, relaxed": 1.34}, "barrier's_range_across_methods": {"eV": 0.08, "percent_of_their_mean": 6}, "zero-point_change_eV": -0.1, "rates": {"100 °C": {"prefactor_THz": 180.0, "log10_of_the_rate_per_second": {"r²SCAN": -3.6, "HSE06": -3.8, "DD-PBE0": -4.0, "HISS": -4.6, "HSE06, relaxed": -3.9}, "range_in_decades": 1.0, "H's_rate_over_D's": 3.5}, "250 °C": {"prefactor_THz": 72.0, "log10_of_the_rate_per_second": {"r²SCAN": 1.1, "HSE06": 1.0, "DD-PBE0": 0.9, "HISS": 0.4, "HSE06, relaxed": 0.9}, "range_in_decades": 0.7, "H's_rate_over_D's": 2.4}, "400 °C": {"prefactor_THz": 46.0, "log10_of_the_rate_per_second": {"r²SCAN": 3.8, "HSE06": 3.7, "DD-PBE0": 3.6, "HISS": 3.2, "HSE06, relaxed": 3.6}, "range_in_decades": 0.6, "H's_rate_over_D's": 2.0}}}]}, {"charge": "−1", "start": {"hydrogen_is": "H on metal", "hydrogen": [{"nearest_O_Å": 2.594, "its_metals": "Ga at 1.56 Å (3 O), Zn at 2.21 Å (3 O)", "Bader_charge_e": -0.41}]}, "search": "22 relaxations at neighbouring places, 22 NEBs and 32 saddles", "ionising": "It can give electrons to the conduction band, as it becomes a hydroxyl. In r²SCAN the lowest such way found has its top 1.52 eV over the start. That is only an upper bound, and has no rate, since the band lies well over its true edge at this k-point.", "hops": [{"hop": "from H on metal to a hydroxyl", "saddles_on_the_way": 1, "H_moves_Å": [2.42], "film's_change": {"furthest_move": "Zn by 0.76 Å", "move_over_0.5_Å": "2 Zn, 2 O and 1 Ga", "bonds_broken": "2 Ga–O and 1 Zn–O", "bonds_made": "1 Zn–O"}, "saddle": {"its_unstable_mode_moves_most": "H", "hydrogen": [{"nearest_O_Å": 1.334, "next_O_Å": 2.84, "between_those_O_Å": 2.9, "nearest_O's_metals": "Ga at 1.81 Å (4 O), Zn at 1.93 Å (3 O)", "its_metals": "Ga at 1.85 Å (3 O), Zn at 2.14 Å (3 O)", "Bader_charge_e": 0.07}], "atoms_within_3.5_Å_of_the_moving_H_xyz": "H 0.00 0.00 0.00; O 0.01 0.17 -1.32; Ga -0.13 0.26 1.83; Zn 0.24 -2.10 0.31; Zn -1.90 0.41 -1.36; Ga 0.85 1.76 -1.56; O 0.29 2.82 -0.18; O -0.08 -2.57 -1.51; O 1.58 0.93 2.39; O 1.57 -1.99 1.71; O -2.89 -0.70 0.97; O -1.18 1.85 2.24; O -1.43 -2.83 1.19; O -2.49 2.18 -0.95; O -0.80 -0.82 3.27; O -2.62 -1.24 -1.90; O 2.65 1.44 -1.73", "imaginary_wavenumber_cm⁻¹": 1236}, "end": {"hydrogen_is": "a hydroxyl", "hydrogen": [{"nearest_O_Å": 1.004, "next_O_Å": 1.55, "between_those_O_Å": 2.54, "nearest_O's_metals": "Ga at 1.82 Å (4 O), Zn at 1.98 Å (4 O)", "Bader_charge_e": 0.63}], "trapped_electrons": {"of_the_highest_filled_level": "Ga with 3 O has 26% (and gains 0.78 e), Zn with 3 O has 16% (and gains 0.33 e), Zn with 4 O has 4% (and gains 0.03 e)", "closest_of_those_metals": "Ga–Zn at 2.48 Å, against 3.09 in the perfect film"}}, "end_over_the_start_eV": {"r²SCAN": 0.3, "HSE06": 0.1, "DD-PBE0": 0.09, "HISS": 0.09, "HSE06, relaxed": 0.1}, "barrier_eV": {"r²SCAN": 1.0, "HSE06": 0.97, "DD-PBE0": 1.0, "HISS": 1.11, "HSE06, relaxed": 0.96}, "barrier's_range_across_methods": {"eV": 0.14, "percent_of_their_mean": 14}, "zero-point_change_eV": -0.05, "rates": {"100 °C": {"prefactor_THz": 36.0, "log10_of_the_rate_per_second": {"HSE06": 0.5, "DD-PBE0": 0.1, "HISS": -1.4, "HSE06, relaxed": 0.5}, "range_in_decades": 1.9, "H's_rate_over_D's": 4.1}, "250 °C": {"prefactor_THz": 12.0, "log10_of_the_rate_per_second": {"HSE06": 3.8, "DD-PBE0": 3.5, "HISS": 2.4, "HSE06, relaxed": 3.8}, "range_in_decades": 1.4, "H's_rate_over_D's": 2.3}, "400 °C": {"prefactor_THz": 8.3, "log10_of_the_rate_per_second": {"HSE06": 5.7, "DD-PBE0": 5.4, "HISS": 4.6, "HSE06, relaxed": 5.7}, "range_in_decades": 1.1, "H's_rate_over_D's": 1.9}}, "notes": ["At the saddle, in r²SCAN, the highest filled level lies over the conduction edge or within 0.3 eV of it, so in a larger cell the band may take its electrons.", "At the end, in r²SCAN, the highest filled level lies over the conduction edge or within 0.3 eV of it, so in a larger cell the band may take its electrons."]}, {"hop": "H moves among the metals", "saddles_on_the_way": 1, "H_moves_Å": [2.45], "film's_change": {"furthest_move": "O by 1.79 Å", "move_over_0.5_Å": "18 O, 9 Ga, 3 Zn and 2 In", "bonds_broken": "7 Ga–O and 5 Zn–O", "bonds_made": "2 In–O, 8 Ga–O and 4 Zn–O"}, "saddle": {"its_unstable_mode_moves_most": "H", "hydrogen": [{"nearest_O_Å": 2.198, "its_metals": "Ga at 1.54 Å (4 O), Zn at 1.83 Å (4 O)", "Bader_charge_e": -0.43}], "atoms_within_3.5_Å_of_the_moving_H_xyz": "H 0.00 0.00 0.00; Ga 1.21 0.48 0.82; Zn -0.54 -0.36 -1.71; O -1.90 -1.11 0.00; O 1.39 -0.77 -1.78; Ga -0.93 -1.62 1.49; O 0.42 -0.70 2.33; O -1.11 1.55 -1.71; O 1.66 1.86 -0.71; O 0.42 1.95 1.77; In -0.29 2.81 -0.16; O -0.27 -3.05 0.42; Ga 2.15 0.81 -2.18; O 2.96 0.35 1.22; Zn 1.88 -2.48 -0.91; Ga -3.42 -0.14 -0.05", "imaginary_wavenumber_cm⁻¹": 107}, "end": {"hydrogen_is": "H on metal", "hydrogen": [{"nearest_O_Å": 2.35, "its_metals": "Ga at 1.71 Å (5 O), In at 1.96 Å (6 O), Zn at 2.17 Å (4 O)", "Bader_charge_e": -0.48}]}, "end_over_the_start_eV": {"r²SCAN": 1.04, "HSE06": 1.02, "DD-PBE0": 1.03, "HISS": 1.11, "HSE06, relaxed": 1.03}, "barrier_eV": {"r²SCAN": 1.37, "HSE06": 1.38, "DD-PBE0": 1.4, "HISS": 1.44, "HSE06, relaxed": 1.39}, "barrier's_range_across_methods": {"eV": 0.08, "percent_of_their_mean": 5}, "zero-point_change_eV": 0.07, "rates": {"100 °C": {"prefactor_THz": 0.043, "log10_of_the_rate_per_second": {"r²SCAN": -7.8, "HSE06": -8.0, "DD-PBE0": -8.2, "HISS": -8.8, "HSE06, relaxed": -8.1}, "range_in_decades": 1.0, "H's_rate_over_D's": 0.9}, "250 °C": {"prefactor_THz": 0.061, "log10_of_the_rate_per_second": {"r²SCAN": -2.4, "HSE06": -2.5, "DD-PBE0": -2.7, "HISS": -3.1, "HSE06, relaxed": -2.6}, "range_in_decades": 0.7, "H's_rate_over_D's": 0.9}, "400 °C": {"prefactor_THz": 0.072, "log10_of_the_rate_per_second": {"r²SCAN": 0.6, "HSE06": 0.5, "DD-PBE0": 0.4, "HISS": 0.1, "HSE06, relaxed": 0.5}, "range_in_decades": 0.6, "H's_rate_over_D's": 1.0}}}]}], "note_on_the_runs": "A run of rough relaxations has up to four, with the time of all and the steps of the longest.", "run_times": ["rough r²SCAN relaxations of a search, in our DFT code, 11 runs (172 atoms): 131 to 717 s each on 8 vCPUs (AMD EPYC).", "rough r²SCAN bands, with their saddles and descents, in our DFT code, 51 runs (172 atoms): 139 to 2,279 s each on 8 vCPUs (AMD EPYC, Intel Xeon).", "r²SCAN saddle search and single point, in our DFT code, 6 runs (172 atoms): 269 to 476 s each on 8 vCPUs (AMD EPYC).", "single points in HSE06, DD-PBE0, HISS, with the search for lower states, in our DFT code, 10 runs (172 atoms): 37 to 114 s each on one H200.", "HSE06 saddle search and single point, in our DFT code, 5 runs (172 atoms): 23 to 32 s each on one H200.", "r²SCAN relaxation and single point, in our DFT code, 5 runs (172 atoms): 221 to 295 s each on 8 vCPUs (AMD EPYC).", "HSE06 relaxation and single point, in our DFT code, 5 runs (172 atoms): 24 to 30 s each on one H200.", "the whole cell's rough r²SCAN force constants, by finite differences, in our DFT code, 7 runs (172 atoms): 175 to 210 s each on one H200.", "the whole cell's rough r²SCAN force constants, by finite differences, in our DFT code (172 atoms): 207 s on one H100.", "single points in r²SCAN, HSE06, DD-PBE0, HISS, with the search for lower states, in our DFT code, 2 runs (172 atoms): 40 to 44 s each on one H100."]}